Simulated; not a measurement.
{"material": "In₂Se₃-oct on SbI₃", "family": "stacked monolayers of unlike semiconductors", "design": {"first": "SbI3", "second": "In2Se3-oct"}, "what": "The band offsets of one monolayer on another. The barrier for an electron is the second sheet's conduction edge less the first's, and for a hole the first's valence edge less the second's. Where a sheet's two faces are of different elements, the one named last faces the other sheet. A polar sheet's free structure may be given either way up. No sheet's stability was tested. Structures are Cartesian, in Å.", "method": "Each free sheet is relaxed in r²SCAN+rVV10 within its structure type, after a rough relaxation in PBEsol. Its band edges against the vacuum are HSE06's, with r²SCAN's shift by spin–orbit coupling. A slightly strained common cell, relaxed in r²SCAN+rVV10, adds the dipole that joining makes. It stands for a twisted or incommensurate stack, on which the spacing and binding depend. The sheets' mixing of states and screening of each other are left out, as are excitons, and an alloy is one ordered cell. All is in VASP, without spin polarisation.", "check_against_measurements": {"summary": "No barrier for electrons was scored against a measurement in this family. Five between dichalcogenides of Mo, W or Pt were missed by 0.07 eV on average (Baranowski 2017, Li 2021, Catanzaro 2023, Zhao 2024, Zhang 2025). The one that was found for another sheet, from MoS₂ into BN, is converted from two measurements for holes that disagree (Xing 2020, Huberich 2026), and the calculation is 1.3 eV under their mean. The barrier for holes failed its check, mostly through doubtful measurements that it missed by up to 2.8 eV, as from WSe₂ into SnS₂ (Zribi 2019). It was 0.4 to 0.5 eV too small into BN from three dichalcogenides (Ulstrup 2019, Sushko 2020, Magorrian 2022), and 0.4 too large from MoSe₂ into PbI₂ (Xiao 2020). From WS₂ into GaS it is 0.97 eV, against 0.58 for stoichiometric GaS and 0.92 for a sulphur-poor film (Lu 2021). The least change below is a guess from those misses. No binding energy was checked.", "properties": {"barrier for electrons": {"bar": "unchecked", "least_change_taken_as_resolved": "0.6 eV"}}, "failed": {"barrier for holes": "an error in a change of 1.12 eV, against a bar of 0.35 and 1.07 for predicting no change, mostly through three doubtful measurements among nine"}}, "caution": "Some of these results are doubtful; see the notes after them.", "first": {"name": "SbI3", "formula": "SbI3", "structure_type": "a honeycomb of octahedra, like BiI₃", "edges_against_the_facing_vacuum_eV": {"r2SCAN": {"valence": -6.303, "conduction": -3.848}, "HSE06": {"valence": -6.57, "conduction": -3.783}, "HSE06_with_spin_orbit_shift": {"valence": -6.431, "conduction": -4.015}}, "edges_in_this_cell's_zone": ["0.33 Å⁻¹ from Γ", "Γ"], "gap_eV": 2.416, "least_direct_gap_eV": 2.592, "vacuum_rise_from_far_to_facing_side_eV": 0.0, "before_relaxing": {"symbols": ["I", "I", "I", "Sb", "I", "I", "Sb", "I"], "cell": [[7.034205, 0.0, 0.0], [-3.517102, 6.0918, 0.0], [0.0, 0.0, 17.204883]], "positions": [[1.172367, 2.0306, 7.0], [2.344735, 0.0, 10.204883], [4.68947, -0.0, 7.0], [0.0, 4.0612, 8.602441], [2.344735, 4.0612, 10.204883], [-2.344735, 4.0612, 7.0], [3.517102, 2.0306, 8.602441], [-1.172367, 2.0306, 10.204883]]}, "relaxed": {"symbols": ["I", "I", "I", "Sb", "I", "I", "Sb", "I"], "cell": [[7.439989, 0.0, 0.0], [-3.719994, 6.443219, 0.0], [0.0, 0.0, 17.555142]], "positions": [[1.267696, 2.195714, 7.0], [2.535392, 0.0, 10.555142], [4.904597, 0.0, 7.0], [0.0, 4.295479, 8.777571], [2.452298, 4.247505, 10.555142], [-2.452298, 4.247505, 7.0], [3.719994, 2.14774, 8.777571], [-1.267696, 2.195714, 10.555142]]}}, "second": {"name": "In2Se3-oct", "formula": "In2Se3", "structure_type": "the polar α form, whose octahedral In is nearer the other sheet for oct, and whose tetrahedral In for tet", "edges_against_the_facing_vacuum_eV": {"r2SCAN": {"valence": -6.705, "conduction": -5.499}, "HSE06": {"valence": -6.989, "conduction": -5.432}, "HSE06_with_spin_orbit_shift": {"valence": -6.934, "conduction": -5.43}}, "edges_in_this_cell's_zone": ["Γ", "Γ"], "gap_eV": 1.504, "least_direct_gap_eV": 1.504, "vacuum_rise_from_far_to_facing_side_eV": 1.433, "before_relaxing": {"symbols": ["Se", "In", "Se", "In", "Se"], "cell": [[4.0348, 0.0, 0.0], [-2.0174, 3.494239, 0.0], [0.0, 0.0, 20.217328]], "positions": [[0.0, 0.0, 7.0], [0.0, 2.329493, 8.199109], [0.0, 2.329493, 10.819109], [2.0174, 1.164746, 12.018218], [0.0, 0.0, 13.217328]]}, "relaxed": {"symbols": ["Se", "In", "Se", "In", "Se"], "cell": [[4.032916, 0.0, 0.0], [-2.016458, 3.492607, 0.0], [0.0, 0.0, 20.744168]], "positions": [[0.0, 0.0, 7.0], [-0.0, 2.328405, 8.237844], [-0.0, 2.328405, 10.748834], [2.016458, 1.164202, 12.42927], [0.0, 0.0, 13.744168]]}}, "alignment": "type II, with electrons in In₂Se₃-oct and holes in SbI₃, 1.11 eV apart", "barriers_from_first_into_second_eV": {"electron": -1.302, "hole": 0.39}, "stack": {"principal_strains": [[-0.0113, -0.0113], [0.0117, 0.0117]], "spacing_A": 3.591, "rigid_binding_meV_per_A2": 11.0, "rise_of_second_sheet_by_the_dipole_eV": 0.113, "before_relaxing": {"symbols": ["I", "I", "I", "Sb", "I", "I", "Sb", "I", "I", "I", "I", "Sb", "I", "I", "Sb", "I", "I", "I", "I", "Sb", "I", "I", "Sb", "I", "I", "I", "I", "Sb", "I", "I", "Sb", "I", "Se", "In", "Se", "In", "Se", "Se", "In", "Se", "In", "Se", "Se", "In", "Se", "In", "Se", "Se", "In", "Se", "In", "Se", "Se", "In", "Se", "In", "Se", "Se", "In", "Se", "In", "Se", "Se", "In", "Se", "In", "Se", "Se", "In", "Se", "In", "Se", "Se", "In", "Se", "In", "Se", "Se", "In", "Se", "In", "Se", "Se", "In", "Se", "In", "Se", "Se", "In", "Se", "In", "Se", "Se", "In", "Se", "In", "Se"], "cell": [[14.711408, 0.0, 0.0], [-7.355705, 12.740453, 0.0], [0.0, 0.0, 27.77331]], "positions": [[1.253334, 2.17084, 7.0], [2.506669, 0.0, 10.555142], [4.849035, 0.0, 7.0], [-1e-06, 4.246817, 8.777571], [2.424516, 4.199387, 10.555142], [-2.424517, 4.199387, 7.0], [3.677851, 2.123409, 8.777571], [-1.253335, 2.17084, 10.555142], [-2.424518, 8.541066, 7.0], [-1.171183, 6.370226, 10.555142], [1.171182, 6.370226, 7.0], [-3.677853, 10.617044, 8.777571], [-1.253336, 10.569613, 10.555142], [-6.10237, 10.569613, 7.0], [-1e-06, 8.493635, 8.777571], [-4.931187, 8.541066, 10.555142], [8.609038, 2.17084, 7.0], [9.862373, 0.0, 10.555142], [12.204739, 0.0, 7.0], [7.355703, 4.246817, 8.777571], [9.78022, 4.199387, 10.555142], [4.931187, 4.199387, 7.0], [11.033555, 2.123409, 8.777571], [6.102369, 2.17084, 10.555142], [4.931186, 8.541066, 7.0], [6.184521, 6.370226, 10.555142], [8.526886, 6.370226, 7.0], [3.677851, 10.617044, 8.777571], [6.102368, 10.569613, 10.555142], [1.253334, 10.569613, 7.0], [7.355703, 8.493635, 8.777571], [2.424517, 8.541066, 10.555142], [12.192291, 3.110104, 20.77331], [10.494821, 1.476713, 19.535466], [10.494821, 1.476713, 17.024476], [9.928998, 3.763461, 15.34404], [12.192291, 3.110104, 14.029142], [9.363174, 6.050209, 20.77331], [7.665703, 4.416817, 19.535466], [7.665703, 4.416817, 17.024476], [7.09988, 6.703566, 15.34404], [9.363174, 6.050209, 14.029142], [8.231527, 2.13007, 20.77331], [6.534057, 0.496678, 19.535466], [6.534057, 0.496678, 17.024476], [5.968234, 2.783426, 15.34404], [8.231527, 2.13007, 14.029142], [6.534057, 8.990313, 20.77331], [4.836586, 7.356922, 19.535466], [4.836586, 7.356922, 17.024476], [4.270763, 9.64367, 15.34404], [6.534057, 8.990313, 14.029142], [5.40241, 5.070174, 20.77331], [3.70494, 3.436782, 19.535466], [3.70494, 3.436782, 17.024476], [3.139117, 5.723531, 15.34404], [5.40241, 5.070174, 14.029142], [4.270764, 1.150035, 20.77331], [-4.782411, 12.257096, 19.535466], [-4.782411, 12.257096, 17.024476], [2.00747, 1.803392, 15.34404], [4.270764, 1.150035, 14.029142], [3.70494, 11.930418, 20.77331], [2.007469, 10.297026, 19.535466], [2.007469, 10.297026, 17.024476], [1.441646, 12.583775, 15.34404], [3.70494, 11.930418, 14.029142], [2.573293, 8.010279, 20.77331], [0.875823, 6.376887, 19.535466], [0.875823, 6.376887, 17.024476], [0.31, 8.663635, 15.34404], [2.573293, 8.010279, 14.029142], [1.441647, 4.090139, 20.77331], [-0.255824, 2.456748, 19.535466], [-0.255824, 2.456748, 17.024476], [-0.821647, 4.743496, 15.34404], [1.441647, 4.090139, 14.029142], [0.31, 0.17, 20.77331], [5.968233, 11.277061, 19.535466], [5.968233, 11.277061, 17.024476], [12.758115, 0.823357, 15.34404], [0.31, 0.17, 14.029142], [-0.255824, 10.950383, 20.77331], [-1.953294, 9.316991, 19.535466], [-1.953294, 9.316991, 17.024476], [-2.519117, 11.60374, 15.34404], [-0.255824, 10.950383, 14.029142], [-1.387471, 7.030244, 20.77331], [11.626467, 5.396852, 19.535466], [11.626467, 5.396852, 17.024476], [-3.650764, 7.6836, 15.34404], [-1.387471, 7.030244, 14.029142], [-4.216588, 9.970348, 20.77331], [8.79735, 8.336957, 19.535466], [8.79735, 8.336957, 17.024476], [8.231527, 10.623705, 15.34404], [-4.216588, 9.970348, 14.029142]]}, "relaxed": {"symbols": ["I", "I", "I", "Sb", "I", "I", "Sb", "I", "I", "I", "I", "Sb", "I", "I", "Sb", "I", "I", "I", "I", "Sb", "I", "I", "Sb", "I", "I", "I", "I", "Sb", "I", "I", "Sb", "I", "Se", "In", "Se", "In", "Se", "Se", "In", "Se", "In", "Se", "Se", "In", "Se", "In", "Se", "Se", "In", "Se", "In", "Se", "Se", "In", "Se", "In", "Se", "Se", "In", "Se", "In", "Se", "Se", "In", "Se", "In", "Se", "Se", "In", "Se", "In", "Se", "Se", "In", "Se", "In", "Se", "Se", "In", "Se", "In", "Se", "Se", "In", "Se", "In", "Se", "Se", "In", "Se", "In", "Se", "Se", "In", "Se", "In", "Se"], "cell": [[14.711408, 0.0, 0.0], [-7.355705, 12.740453, 0.0], [0.0, 0.0, 27.892662]], "positions": [[1.249794, 2.149384, 7.0], [2.487533, -0.004968, 10.612123], [4.869518, -0.00587, 7.004819], [-0.003081, 4.245084, 8.799298], [2.452202, 4.213559, 10.581129], [-2.431397, 4.21694, 7.005353], [3.676153, 2.122911, 8.807369], [-1.232045, 2.149421, 10.5975], [-2.436778, 8.523705, 7.001226], [-1.1809, 6.354258, 10.580262], [1.191342, 6.37181, 7.00169], [-3.678368, 10.61888, 8.805285], [-1.259119, 10.578412, 10.597131], [8.59727, 10.587011, 7.000312], [7.7e-05, 8.496087, 8.788751], [-4.931483, 8.516573, 10.603872], [8.599285, 2.156984, 7.007011], [9.833121, 0.010965, 10.594273], [12.2244, 0.00322, 7.000805], [7.356006, 4.244509, 8.810989], [9.792772, 4.210217, 10.614166], [4.925036, 4.215261, 7.006436], [11.032414, 2.122334, 8.810497], [6.111136, 2.160602, 10.615927], [4.918464, 8.526496, 7.005417], [6.174276, 6.380249, 10.60957], [8.544829, 6.371335, 7.006302], [3.681424, 10.619393, 8.801326], [6.103445, 10.595644, 10.603518], [1.239845, 10.586122, 7.001564], [7.358894, 8.49296, 8.80851], [2.429331, 8.538596, 10.579093], [12.191991, 3.109961, 20.890441], [10.495551, 1.475693, 19.675635], [10.494083, 1.476317, 17.157697], [9.927029, 3.763339, 15.480219], [12.183406, 3.115227, 14.187774], [9.36183, 6.049796, 20.887198], [7.664391, 4.417756, 19.671954], [7.666248, 4.416938, 17.152487], [7.100101, 6.702096, 15.479925], [9.362955, 6.054577, 14.178818], [8.231258, 2.130728, 20.887757], [6.533624, 0.494396, 19.673686], [6.53278, 0.497407, 17.156432], [5.96977, 2.779651, 15.477897], [8.234905, 2.128286, 14.176974], [6.535143, 8.989398, 20.889791], [4.83504, 7.356248, 19.676232], [4.838248, 7.35776, 17.160081], [4.27682, 9.644903, 15.4883], [6.538337, 8.980929, 14.18463], [5.402721, 5.069351, 20.89049], [3.702229, 3.438537, 19.676214], [3.705246, 3.435284, 17.15848], [3.140077, 5.717292, 15.497676], [5.395533, 5.06271, 14.186495], [4.271516, 1.150609, 20.889452], [-4.781917, 12.258068, 19.676417], [-4.783878, 12.257613, 17.157389], [2.008535, 1.799728, 15.481382], [4.271587, 1.151549, 14.181124], [3.707292, 11.930173, 20.890044], [2.008964, 10.29669, 19.675851], [2.007901, 10.298081, 17.159935], [1.446223, 12.588581, 15.485613], [3.714735, 11.921946, 14.191831], [2.573528, 8.011354, 20.89204], [0.875348, 6.379186, 19.677396], [0.875855, 6.376832, 17.163219], [0.308577, 8.665414, 15.496478], [2.575955, 7.99767, 14.211282], [1.439952, 4.090133, 20.890062], [-0.257413, 2.454484, 19.676141], [-0.255892, 2.454783, 17.158367], [-0.828202, 4.741755, 15.491086], [1.42621, 4.09129, 14.203098], [0.310677, 0.169189, 20.889638], [5.96997, 11.274865, 19.674905], [5.97162, 11.278104, 17.157342], [12.759671, 0.826384, 15.485479], [0.305801, 0.170696, 14.174594], [-0.254512, 10.94969, 20.89038], [-1.952296, 9.31625, 19.677351], [-1.954463, 9.31811, 17.161037], [-2.521178, 11.605447, 15.486495], [-0.242983, 10.955817, 14.197204], [-1.388218, 7.029964, 20.892662], [-3.08421, 5.396273, 19.675141], [-3.086558, 5.396644, 17.158384], [-3.658812, 7.688024, 15.4904], [-1.39492, 7.041913, 14.208832], [-4.216033, 9.970552, 20.891217], [8.799593, 8.336795, 19.674557], [8.79748, 8.338166, 17.156997], [8.231227, 10.625471, 15.478853], [-4.210516, 9.980227, 14.185239]]}}, "notes_on_the_results": {"warnings": ["One barrier is too near zero for this method to settle the type of alignment."]}, "run_times": ["r²SCAN+rVV10 relaxation of a free sheet in VASP, on 5×5 k-points (8 atoms): 1,264 s on 16 vCPUs (Intel Xeon).", "r²SCAN and HSE06 bands of a free sheet in VASP, on 6×6 k-points (8 atoms): 118 s on 60 vCPUs (AMD EPYC).", "r²SCAN bands of a free sheet with spin–orbit coupling in VASP, on 6×6 k-points (8 atoms): 300 s on 60 vCPUs (Intel Xeon).", "r²SCAN+rVV10 relaxation of a free sheet in VASP, on 8×8 k-points (5 atoms): 721 s on 16 vCPUs (AMD EPYC).", "r²SCAN and HSE06 bands of a free sheet in VASP, on 12×12 k-points (5 atoms): 525 s on 16 vCPUs (Intel Xeon).", "r²SCAN bands of a free sheet with spin–orbit coupling in VASP, on 24×24 k-points (5 atoms): 746 s on 16 vCPUs (AMD EPYC).", "r²SCAN+rVV10 search for the stack's spacing in VASP, on 2×2 k-points (97 atoms): 4,773 s on 60 vCPUs (AMD EPYC).", "r²SCAN+rVV10 relaxation of the stack in VASP, on 2×2 k-points (97 atoms): 4,699 s on 60 vCPUs (AMD EPYC).", "r²SCAN+rVV10 energy and dipole of the stack in VASP, on 2×2 k-points (97 atoms): 8,541 s on 60 vCPUs (AMD EPYC).", "r²SCAN+rVV10 energy and dipole of the stack's lower sheet in VASP, on 2×2 k-points (32 atoms): 305 s on 60 vCPUs (Intel Xeon).", "r²SCAN+rVV10 energy and dipole of the stack's upper sheet in VASP, on 2×2 k-points (65 atoms): 1,226 s on 60 vCPUs (AMD EPYC)."]}